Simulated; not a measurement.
{"formula": "Cs2SnH4F10", "space_group": "P2_1/c", "property": "relaxed structure and formation energy", "method": {"name": "r²SCAN", "program": "dft", "known_error": "On oxides and halides in our tests, it missed measured formation enthalpies by 0.07 eV per atom and volumes by 1% on average. Its competing phases and elements may have used any of our builds. Put on one zero, their energies agreed within 0.13 meV per atom in nine of ten, but about one magnetic run in fifty ended in another state."}, "notes": ["A learned potential took the relaxation's first steps, and DFT finished it. No distortion of lower symmetry was looked for, except any that an order of spins or orbitals brings, so the crystal may be unstable against one.", "The values with spin–orbit coupling rest on a further run, with no atom moved. All the others leave it out.", "The hull is built from a list of measured and predicted phases of these elements, in the same method. Most of those were relaxed by a learned potential and then loosely by DFT, which in a few left the potential's cell as it was.", "The formation energy leaves out zero-point energy, which matters with so much hydrogen.", "A label such as H1 counts that element's sites, in the structure's order.", "The formation energy is relative to bcc Cs, grey Sn, H₂ molecules and F₂ molecules.", "Our list of phases has no other structure of this formula, so none was compared.", "The gap of a halide in r²SCAN is typically 25 to 35% too narrow, by our tests."], "structure": {"cell": {"a": 7.819, "b": 7.049, "c": 10.466, "beta": 115.56}, "sites": [["Cs", "4e", 0.3712, 0.2161, 0.8344], ["Sn", "2a", 0, 0, 0], ["H", "4e", 0.1809, 0.5898, 1.0014], ["H", "4e", 0.2209, 0.7032, 0.7761], ["F", "4e", 0.0224, 0.7333, 0.9489], ["F", "4e", 0.0488, 0.5807, 0.6949], ["F", "4e", 0.2728, 0.0345, 0.065], ["F", "4e", 0.2872, 0.5047, 0.0356], ["F", "4e", 0.3369, 0.7266, 0.3219]], "relaxed_in": "r²SCAN", "before_relaxation": {"source": "a guess, made by putting other elements into another crystal's structure, and relaxing or resizing it with learned potentials", "space_group": "P2_1/c", "cell": {"a": 7.84, "b": 7.141, "c": 10.593, "beta": 116.31}, "sites": [["Cs", "4e", 0.3709, 0.2143, 0.8346], ["Sn", "2a", 0, 0, 0], ["H", "4e", 0.1812, 0.5944, 0.9975], ["H", "4e", 0.2309, 0.7012, 0.7739], ["F", "4e", 0.0241, 0.7403, 0.9417], ["F", "4e", 0.0523, 0.5889, 0.6926], ["F", "4e", 0.2727, 0.0366, 0.0649], ["F", "4e", 0.2849, 0.5072, 0.0328], ["F", "4e", 0.3498, 0.7343, 0.3218]]}}, "values": {"formation_energy_eV_per_atom": -2.394, "energy_above_hull_meV_per_atom": 0, "cohesive_energy_eV_per_atom": 3.73, "band_gap_eV": 6.82, "gap_is_direct": true, "least_direct_gap_eV": 6.82, "density_g_per_cm3": 3.69, "volume_Å3_per_atom": 15.3, "magnetic_order": "none", "formation_energy_with_spin_orbit_eV_per_atom": -2.392, "band_gap_with_spin_orbit_eV": 6.81, "least_direct_gap_with_spin_orbit_eV": 6.81, "dimensions_of_bonding": 3, "is_polar": false, "nearest_neighbours_Å": {"H–F": 0.96, "Sn–F": 1.95, "Cs–F": 3.07}, "neighbours": {"Cs": "12 F at 3.07 to 3.45 Å [1 more F at 3.94 Å]", "Sn": "6 F (2 at 1.95, 2 at 1.98 and 2 at 1.99 Å) [SnF₆ octahedron]", "H1 and H2": "1 F at 0.96 Å, facing 1 F at 1.51 Å (F–H···F 173 to 176°)", "F1": "1 H at 1.51 Å (bonded to another atom), 1 Sn at 1.98 Å and 1 Cs at 3.23 Å", "F2": "1 H at 1.51 Å (bonded to another atom), 1 Sn at 1.99 Å and 2 Cs at 3.30 and 3.45 Å", "F3": "1 Sn at 1.95 Å and 3 Cs (1 at 3.07, 1 at 3.11 and 1 at 3.12 Å)", "F4 and F5": "1 H at 0.96 Å and 3 Cs at 3.12 to 3.36 Å"}, "shortest_distances_of_other_pairs_Å": {"Cs–Sn": 3.99}, "lowest_mixture_of_other_formulas": [{"formula": "Cs2SnF6", "space_group": "P-3m1", "share_of_atoms": 0.529, "formation_energy_eV_per_atom": -3.016, "structure_is_from": "the Materials Project"}, {"formula": "HF", "space_group": "Cmc2_1", "share_of_atoms": 0.471, "formation_energy_eV_per_atom": -1.647, "structure_is_from": "our own calculations"}], "energy_above_that_mixture_meV_per_atom": -22}, "notes_on_the_results": {"notes": ["The relaxed crystal is itself among the listed phases, one built by analogy with a form of Cs₂CrH₄F₁₀.", "No moments survive from a start with parallel spins.", "The band gap is direct, at Γ."]}, "run_times": {"relaxation_and_ground_state": ["The learned potential PET-MAD, first guess at the structure, which DFT may not use (34 atoms): 14 s on 4 vCPUs (AMD EPYC).", "r²SCAN single point, 2 runs (34 atoms): 13 s (24 k-points, spin-polarised) and 13 s (72 k-points) on 16 vCPUs (Intel Xeon).", "r²SCAN single point (34 atoms, 18 k-points): 19 s on 4 vCPUs (Intel Xeon).", "r²SCAN relaxation (34 atoms, 24 k-points, 6 steps): 9 s on 16 vCPUs (AMD EPYC).", "r²SCAN single point with band energies, 2 runs (34 atoms, 24 k-points): 14 s (bands at 5 k-points) and 22 s (bands at 55 k-points) on 16 vCPUs (Intel Xeon).", "r²SCAN+SOC single point with band energies (34 atoms, 18 k-points, bands at 13 k-points): 30 s on 16 vCPUs (Intel Xeon).", "Together these used 29 vCPU-minutes."]}}